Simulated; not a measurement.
{"formula": "URhAl", "space_group": "P-62m", "property": "relaxed structure and formation energy", "method": {"name": "r²SCAN", "program": "dft", "known_error": "On compounds of Pa to Cm in our tests, with or without rVV10, it missed over 50 measured formation enthalpies by 0.07 to 0.08 eV per atom and 147 volumes by 2.2% on average."}, "notes": ["A learned potential took the relaxation's first steps, and DFT finished it. No distortion of lower symmetry was looked for, except any that an order of spins or orbitals brings, so the crystal may be unstable against one.", "The values with spin–orbit coupling rest on a further run, with no atom moved and the spins started along c. All the others leave it out. With Pa to Cm we haven't tested the coupling's effect on the formation energy, which can differ much between functionals.", "The hull is built from a list of measured and predicted phases of these elements, in the same method. Most of those were relaxed by a learned potential and then loosely by DFT, which in a few left the potential's cell as it was.", "In our tests the cohesive energies of 22 transition metals missed by 0.4 eV per atom on average, and a compound carries its elements' errors in proportion.", "In our tests the cohesive energies of Th to Cm missed by up to 1 eV per atom.", "The states at the Fermi level are averaged over about 0.1 eV.", "A label such as Rh1 counts that element's sites, in the structure's order.", "The formation energy is relative to α-U, fcc Rh and fcc Al.", "Our list of phases has no other structure of this formula, so none was compared.", "A partly filled 5f shell has several states in r²SCAN, and a calculation can end in one that is up to 0.1 eV per atom above the lowest, with another gap and another ranking of the magnetic orders. In our tests, r²SCAN's volumes for metals with moments on uranium ran from 4% too small to 7% too large.", "The moments on uranium are the spins alone, without the orbital moment, which opposes the spin and is usually as large or larger. The real moments on uranium, and their order, may be quite different, and in many such metals they vanish.", "Uranium has no stable isotope, so this crystal is radioactive.", "DFT can miss strong correlation in the 5f bands of uranium, so the real states at the Fermi level may be quite different.", "r²SCAN can give a metal moments that are too large, or that the real one lacks, and can choose the wrong order."], "caution": "Some of these results are doubtful; see the notes after them.", "structure": {"cell": {"a": 6.919, "c": 4.102}, "sites": [["U", "3f", 0.4237, 0, 0], ["Rh", "1a", 0, 0, 0], ["Rh", "2d", "1/3", "2/3", 0.5], ["Al", "3g", 0.7676, 0, 0.5]], "relaxed_in": "r²SCAN", "before_relaxation": {"source": "a measured one from the Crystallography Open Database", "space_group": "P-62m", "cell": {"a": 6.981, "c": 4.006}, "sites": [["U", "3f", 0.4194, 0, 0], ["Rh", "1a", 0, 0, 0], ["Rh", "2d", "1/3", "2/3", 0.5], ["Al", "3g", 0.7626, 0, 0.5]]}}, "values": {"formation_energy_eV_per_atom": -0.693, "energy_above_hull_meV_per_atom": 85, "cohesive_energy_eV_per_atom": 5.53, "band_gap_eV": 0.0, "states_at_fermi_level_per_eV_per_atom": 0.77, "unenhanced_sommerfeld_coefficient_mJ_per_K2_per_mol_of_atoms": 1.82, "density_g_per_cm3": 10.78, "volume_Å3_per_atom": 18.9, "magnetic_order": "antiferromagnetic", "kind_of_order_is_decided_in_this_method": true, "net_moment_μB_per_formula_unit": 0.0, "formation_energy_with_spin_orbit_eV_per_atom": -0.724, "band_gap_with_spin_orbit_eV": 0.0, "states_at_fermi_level_with_spin_orbit_per_eV_per_atom": 0.83, "dimensions_of_bonding": 3, "is_polar": false, "nearest_neighbours_Å": {"Rh–Al": 2.61, "U–Rh": 2.91}, "neighbours": {"U": "5 Rh (4 at 2.91 and 1 at 2.93 Å), 6 Al (2 at 3.14 and 4 at 3.27 Å) and 4 U at 3.58 Å", "Rh1": "6 Al at 2.61 Å and 3 U at 2.93 Å", "Rh2": "3 Al at 2.72 Å and 6 U at 2.91 Å", "Al": "4 Rh (2 at 2.61 and 2 at 2.72 Å), 2 Al at 2.79 Å and 6 U (2 at 3.14 and 4 at 3.27 Å)"}, "shortest_distances_of_other_pairs_Å": {"Rh–Rh": 3.99}, "lowest_mixture_of_other_formulas": [{"formula": "RhAl", "space_group": "Pm-3m", "share_of_atoms": 0.667, "formation_energy_eV_per_atom": -1.167, "structure_is_from": "the Materials Project"}, {"formula": "U", "share_of_atoms": 0.333}], "energy_above_that_mixture_meV_per_atom": 85}, "measured": ["Measured at an unlisted temperature: a = 6.981 Å and c = 4.006 Å (Paixao et al., Journal of Physics: Condensed Matter 4, 829, 1992; COD 1527903). The relaxed volume is 0.6% larger. In the measured cell, the relaxed fractional coordinates put every atom within 0.04 Å of its measured place. One Al atom's 2 nearest Al in the measured crystal lie at a mean of 2.87 Å, and in the relaxed one the same atoms lie at a mean of 2.79 Å. Either the calculation or the measurement may be at fault, since published coordinates are often much less sure than the cell.", "The measured magnetic order of its U atoms is ferromagnetic, at 2 K, by magnetometry, on a single crystal (Tateiwa et al., arXiv:1803.00145, 2018).", "The measured net moment is 1.05 μB per formula unit, at 2 K, by magnetometry, on a single crystal (Tateiwa et al., arXiv:1803.00145, 2018). In U the orbital moment opposes the spin and is often the larger, so the measured moment can't be compared with a calculated spin, and any nearness of the two is chance.", "The measured ordered moment of its Rh atoms is 0.28 μB, the largest, at the Rh site in the uranium layer, by neutron scattering (quoted by Tateiwa et al., arXiv:1803.00145, 2018).", "The measured Curie temperature of its U atoms is 26.1 K, from modified Arrott plots, on a single crystal (Tateiwa et al., arXiv:1803.00145, 2018).", "The measured direction of the moments is along c, at 2 K, by magnetometry, on a single crystal (Tateiwa et al., arXiv:1803.00145, 2018).", "The measured Sommerfeld coefficient is 60 mJ/K² per mole of formula units (quoted by Tateiwa et al., arXiv:1803.00145, 2018).", "Another published value of the Sommerfeld coefficient is 75 mJ/K² per mole of formula units (quoted by Shimizu et al., arXiv:1501.06701, 2015).", "A real order can be non-collinear, or repeat over a longer distance than any of the few arrangements that are calculated.", "A measured moment includes the orbital part, which a calculation without spin–orbit coupling leaves out.", "An ordered moment that is measured by neutrons includes the orbital part, and in an antiferromagnet is lowered by zero-point fluctuations of the spins, while a calculated one is the spin within a sphere.", "Measured: net moment 0.35 μB/atom (at 2 K, by magnetometry, on a single crystal).", "Measured: saturation moment per atom 0.35 μB (single crystal, 2 K, SQUID magnetometry).", "Measured: volume 18.79 Å³/atom (diffraction)."], "notes_on_the_results": {"notes": ["The relaxed crystal is itself among the listed phases, one from the Materials Project, and the Materials Project or the COD lists a sample in its space group.", "In its magnetic order, a distortion strains the crystal by up to 0.3% and shifts atoms by up to 0.02 Å, which is averaged out in the structure that is given."]}, "run_times": {"relaxation_and_ground_state": ["r²SCAN single point, 4 runs (9 atoms): from 40 s (360 k-points, light settings) to 2.5 min (768 k-points, spin-polarised) on 4 vCPUs (AMD EPYC), summing to 5.3 min.", "r²SCAN single point, 11 runs (spin-polarised): from 44 s (18 atoms, 180 k-points, light settings) to 3.0 min (18 atoms, 384 k-points) on 16 vCPUs (AMD EPYC), summing to 17 min.", "r²SCAN relaxation, 3 runs (spin-polarised): from 1.9 min (9 atoms, 324 k-points, 7 steps) to 6.5 min (18 atoms, 128 k-points, 9 steps) on 16 vCPUs (AMD EPYC), summing to 13 min.", "r²SCAN single point with band energies (18 atoms, 384 k-points, bands at 133 k-points, spin-polarised): 4.6 min on 16 vCPUs (AMD EPYC).", "r²SCAN single point with density of states (18 atoms, 90 k-points, 720-point k-mesh for the density of states, spin-polarised): 85 s on 16 vCPUs (AMD EPYC).", "r²SCAN+SOC single point with density of states (18 atoms, 90 k-points, 720-point k-mesh for the density of states): 15 min on 16 vCPUs (AMD EPYC).", "Together these used 14 vCPU-hours."]}}